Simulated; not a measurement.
{"formula": "Rh2Si", "space_group": "Pnma", "property": "relaxed structure and ground state", "method": {"name": "PBE+D3", "program": "dft", "in_general": "The crystal is relaxed with density functional theory in a plane-wave PAW code, using PBE+D3, with spin. That is PBE, a GGA functional, with the D3(BJ) correction for dispersion forces. DFT starts from a learned potential's guess (PET-MAD or PET-OMat) where that lies near the starting structure, and from the starting structure too where the guess goes far. A few collinear magnetic orders are tried wherever a moment survives, and the relaxation keeps the starting symmetry unless such an order lowers it. All this is at 0 K, for perfectly ordered crystals, without zero-point energy, spin–orbit coupling or a Hubbard U."}, "values": {"volume_Å3_per_atom": 12.98, "density_g_per_cm3": 9.97, "formation_energy_eV_per_atom": -0.79, "band_gap_eV": 0.0, "magnetic_order": "none"}, "structure": {"cell": {"a": 5.377, "b": 3.922, "c": 7.387}, "sites": [["Rh", "4c", 0.0267, 0.25, 0.1996], ["Rh", "4c", 0.1613, 0.25, 0.5697], ["Si", "4c", 0.2178, 0.25, 0.8947]], "relaxed_in": "PBE+D3", "starting_structure": "a calculated one from the Materials Project", "before_relaxation": {"space_group": "Pnma", "cell": {"a": 5.457, "b": 3.926, "c": 7.376}, "sites": [["Rh", "4c", 0.027, 0.25, 0.1964], ["Rh", "4c", 0.159, 0.25, 0.5699], ["Si", "4c", 0.2232, 0.25, 0.8937]]}}, "notes_on_the_results": {"notes": ["Relaxed Rh₂Si: space group Pnma, 12 atoms in the primitive cell, 12.98 Å³ per atom, 9.97 g/cm³", "Neighbours: Rh1 has 5 Si (2 at 2.46, 1 at 2.48 and 2 at 2.79 Å) and 8 Rh at 2.75 to 2.83 Å. Rh2 has 5 Si (4 at 2.40 to 2.44 and 1 at 3.00 Å) and 8 Rh at 2.75 to 2.83 Å. Si has 10 Rh (7 at 2.40 to 2.48 and 3 at 2.79 to 3.00 Å). The shortest Si–Si distance is 3.43 Å.", "Formation energy: −0.790 eV per atom, from fcc Rh (space group Fm-3m) and Si (space group Fd-3m).", "Magnetism: no moments. No lower state came from starting with parallel or opposed spins.", "Band gap (PBE+D3): none, so it is a metal. The density of states at the Fermi level, averaged over about 0.1 eV, is 0.78 per eV per atom."]}, "run_times": {"this_calculation": ["PBE+D3 single point, 11 runs (12 atoms): from 6 s (60 k-points, spin-polarised) to 16 s (560 k-points) on 4 vCPUs (AMD EPYC), summing to 2.1 min.", "PBE+D3 relaxation (12 atoms, 240 k-points, 7 steps): 10 s on 16 vCPUs (Intel Xeon).", "PBE+D3 single point with band energies (12 atoms, 280 k-points, bands at 250 k-points): 6 s on 16 vCPUs (AMD EPYC).", "s-dftd3, D3 dispersion energies at several volumes (12 atoms): 1 s on 4 vCPUs (Intel Xeon).", "Together these used 13 vCPU-minutes."]}}